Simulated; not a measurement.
{"formula": "Ni3Sn2As2", "space_group": "R-3m", "property": "plasma frequency and Fermi velocity", "method": {"name": "r²SCAN", "program": "The DFT code and BoltzTraP2 26.3.1", "known_error": "In our tests on 28 metals, its plasma frequencies missed the measured ones by 13% in the median and were mostly too high, most of all in the magnets Fe and FeSn, at 1.7 and 2.6 times the measured."}, "notes": ["BoltzTraP2 interpolated the bands from 1469 irreducible k-points. The sums over the Fermi surface are at 300 K, without spin–orbit coupling. The plasma frequency is Drude's, unscreened. All electrons are taken to have one mean free path λ, which isn't calculated. Correlations that make electrons heavier are left out."], "values": {"plasma_frequency_eV": 3.97, "rms_fermi_velocity_1e5_m_per_s": 3.93, "resistivity_times_mean_free_path_1e-16_ohm_m2": 13.5, "lowest_plasma_frequency_eV": 3.9, "highest_plasma_frequency_eV": 4.09, "resistivity_times_mean_free_path_along_best_axis_1e-16_ohm_m2": 13.5, "resistivity_times_mean_free_path_along_worst_axis_1e-16_ohm_m2": 13.6}, "structure": {"cell": {"a": 5.302, "c": 14.141}, "sites": [["Ni", "9d", 0.5, 0, 0.5], ["Sn", "3a", 0, 0, 0], ["Sn", "3b", 0, 0, 0.5], ["As", "6c", 0, 0, 0.2899]], "relaxed_in": "r²SCAN", "starting_structure": "a calculated one from the Alexandria database"}, "ground_state": {"method": "r²SCAN", "program": "dft", "energy_above_hull_meV_per_atom": 117, "magnetic_order": "none"}, "notes_on_the_results": {"notes": ["The plasma frequency is 3.90 eV in the ab plane and 4.09 along c, with a root mean square of 3.97. On their own k-mesh, these sums have 0.64 states per eV and atom at the Fermi level.", "The resistivity times λ is 13.5 × 10⁻¹⁶ Ω m² in the ab plane and 13.6 along c, with a harmonic mean of 13.5."]}, "run_times": {"this_property": ["r²SCAN single point with band energies, 2 runs (7 atoms, 432 k-points): 25 s (bands at 198 k-points) and 27 s (bands at 85 k-points) on 4 vCPUs (Intel Xeon).", "r²SCAN single point with band energies, 5 runs (7 atoms, 432 k-points): from 6 s (bands at 320 k-points) to 24 s (bands at 489 k-points) on 16 vCPUs, summing to 81 s.", "BoltzTraP2, band interpolation and Boltzmann transport, 4 runs (7 atoms, 6 bands): from 7 s (85 irreducible k-points) to 18 s (1,469 irreducible k-points) on 4 vCPUs (Intel Xeon), summing to 40 s.", "Together these used 28 vCPU-minutes."]}}